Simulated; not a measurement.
{"formula": "SmCuTeS", "space_group": "Pbca", "property": "effective masses", "method": {"name": "r²SCAN without spin–orbit coupling or phonons, as the bare bands' conductivity masses, averaged over each edge's carriers at 300 K", "program": "Our DFT code and BoltzTraP2 26.3.1", "known_error": "We have no test with 4f electrons in the core, and in our tests on two lead chalcogenides, of whose gaps spin–orbit coupling takes much, masses without it were about four times the measured ones or more."}, "notes": ["A carrier's mass is the harmonic mean over directions.", "The distance to the next band is the least at one k-point, among the states within 0.1 eV of the edge.", "Real 4f levels, which are left out, can lie within the gap, and then take the place of a band edge.", "The remaining notes are on the crystal's structure and ground state.", "Sm is calculated as trivalent, with its 4f electrons held in the core, so their moment and levels are left out. Its PAW file is pslibrary's, regenerated with an added f projector that was set by agreement with VASP.", "Sm's empty 4f level may really lie below the conduction band, and narrow the gap.", "The ground state's band edges weren't searched for again with spin–orbit coupling, so its gap with that may be too wide. The ground state's two gaps alone don't show whether spin–orbit coupling has inverted the bands.", "r²SCAN puts Cu's and Ag's filled d levels too high, so such a compound's gap is typically 0.6 to 1.1 eV too narrow, and can close.", "With spin–orbit coupling a gap in r²SCAN is usually too narrow, unless the bands are inverted, so it needn't be nearer the real one than the gap without.", "The ground state's values with spin–orbit coupling are our DFT code's without it, plus the changes that VASP finds in r²SCAN, since our DFT code can't add it with our PAW files that hold 4f electrons in the core."], "caution": "Some of these results are doubtful; see the notes after them.", "values": {"electron_mass_mₑ": 0.33, "electron_masses_by_direction_mₑ": {"along a": 0.3, "along c": 0.31, "along b": 0.4}, "electron_density_of_states_mass_mₑ": 0.31, "effective_density_of_conduction_states_at_300_K_per_cm3": 4.4e+18, "conduction_bottom_at": "Γ", "distance_to_the_next_conduction_band_eV": 0.47, "hole_mass_mₑ": 0.71, "hole_masses_by_direction_mₑ": {"along c": 0.36, "along a": 0.91, "along b": 2.8}, "hole_density_of_states_mass_mₑ": 1.0, "effective_density_of_valence_states_at_300_K_per_cm3": 2.7e+19, "valence_top_at": "Γ", "distance_to_the_next_valence_band_eV": 0.0}, "structure": {"cell": {"a": 7.576, "b": 12.706, "c": 7.554}, "sites": [["Sm", "8c", 0.2408, 0.0678, 0.0226], ["Cu", "8c", 0.0698, 0.2076, 0.6634], ["Te", "8c", 0.2253, 0.6956, 0.3865], ["S", "8c", 0.0023, 0.0382, 0.7401]], "relaxed_in": "r²SCAN", "starting_structure": "a measured one from the Crystallography Open Database"}, "ground_state": {"method": "r²SCAN", "program": "our DFT code", "energy_above_hull_meV_per_atom": 0, "magnetic_order_without_4f_moments": "none"}, "notes_on_the_results": {"notes": ["Spin–orbit coupling, which is left out, takes much of r²SCAN's gap, so the real masses may be far from these, and even several times lighter.", "Spin–orbit coupling, which is left out, may take much of so narrow a gap or invert it, which would make these masses false.", "The remaining notes are on the crystal's structure and ground state.", "Learned potentials relaxed some other structures of this formula and put them higher, and DFT didn't calculate them, so one may still be lower."]}, "run_times": {"this_property": ["Our DFT code, r²SCAN single point with band energies, 6 runs (32 atoms, 36 k-points): from 22 s (bands at 24 k-points) to 1.9 min (bands at 320 k-points) on 16 vCPUs (AMD EPYC), summing to 6.8 min.", "BoltzTraP2, band interpolation and Boltzmann transport (32 atoms, 7 bands, 369 irreducible k-points): 5 s on 4 vCPUs (AMD EPYC).", "Together these used 1.8 vCPU-hours."]}}